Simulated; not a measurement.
{"formula": "Ca3Mg7Ga4", "space_group": "C2/m", "property": "orbital make-up of the electronic states", "method": {"name": "r²SCAN, with Löwdin's projections of the states", "program": "our DFT code", "known_error": "In our tests on 61 crystals, our DFT code and VASP agreed within 0.05 eV on a centre and 1 point on a share nine times in ten, but another choice of orbitals often changes a share by 10 to 60% of itself, and typically moves a centre by 0.1 eV, or by 0.3 for an early metal's d and 0.7 for a metal's p."}, "notes": ["Our DFT code projects the states on free atoms' orbitals, made orthogonal by Löwdin's method, and our own script averages over energy, so counts and shares are approximate.", "A shell's centre is the mean energy of the middle 80% of its filled states, over all its element's atoms, and its marks are the means around their 10% and 90% points. Its count includes its share of the bonds, so a formally empty shell has one too.", "Energies are from the Fermi level, and states are counted down to −17 eV. A shell may have gaps between its marks, so its centre is a mean and needn't be a level. Weight in a distant band can pull a mark far out, and the centre too.", "Densities of states are of both spins, and are converged to about 5%, except beside narrow peaks and in dips. Those at the Fermi level are averaged over about 0.1 eV, so beside a steep edge they take in its tail.", "The rest of the states lies in shells that aren't named, such as most elements' outer s, or in no orbital, as between the atoms. Most metals' empty p shells aren't projected on, so their neighbours' counts and shares take in part of that weight.", "The empty d shell of Ca is projected on for the shares, and not for the counts.", "The d shell of Ca is wide enough to take in part of the neighbours' states, so its weight at the Fermi level can be too high."], "values": {"filled_shells": {"Ga 4s": {"electrons_per_atom": 1.7, "centre_eV": -6.12, "lower_mark_eV": -7.4, "upper_mark_eV": -2.5}, "Ga 4p": {"electrons_per_atom": 3.7, "centre_eV": -1.75, "lower_mark_eV": -3.8, "upper_mark_eV": -0.3}}, "states_at_the_fermi_level_per_eV_per_atom": 0.42, "mean_states_per_eV_per_atom_in_ranges_from_the_fermi_level": {"−1.5 to 0 eV": 0.51, "−0.3 to 0 eV": 0.45, "0 to 0.3 eV": 0.38, "0 to 1.5 eV": 0.34}, "shares_at_the_fermi_level_percent": {"Ga 4p": 51, "Ca 3d": 24, "Ga 4s": 1, "the rest": 24}, "states_at_the_fermi_level_per_eV_per_atom_of_its_element": {"Ca 3d": 0.46, "Ga 4s": 0.02, "Ga 4p": 0.74}}, "structure": {"cell": {"a": 16.772, "b": 4.523, "c": 10.602, "beta": 125.8}, "sites": [["Ca", "2a", 0, 0, 0], ["Ca", "4i", 0.3044, 0, 0.2919], ["Mg", "2c", 0, 0, 0.5], ["Mg", "4i", 0.1659, 0, 0.4236], ["Mg", "4i", 0.3209, 0, 0.9847], ["Mg", "4i", 0.4898, 0, 0.7039], ["Ga", "4i", 0.1126, 0, 0.8271], ["Ga", "4i", 0.3361, 0, 0.7362]], "relaxed_in": "r²SCAN", "starting_structure": "a calculated one from the Alexandria database"}, "ground_state": {"method": "r²SCAN", "program": "our DFT code", "energy_above_hull_meV_per_atom": 2, "magnetic_order": "none"}, "notes_on_the_results": {"notes": ["Within 1.5 eV of the Fermi level the density of states, per eV and atom and averaged over about 0.1 eV, is highest (0.61) at −0.60 eV. It stays above half of that from −2.53 to +0.88 eV, which reaches beyond those 1.5 eV. Within 1.5 eV of the Fermi level it is lowest (0.28) at +1.20 eV."]}, "run_times": {"this_property": ["Our DFT code, r²SCAN single point with density of states, 2 runs (14 atoms, 9×9×9 k-mesh, 16×16×16 k-mesh for the density of states): 7.0 to 7.3 min each on 16 vCPUs (AMD EPYC).", "Of these, the runs added for the analysis of the shells (methods run: r²SCAN) used 2.0 vCPU-hours.", "Of these, the runs added for the analysis of the Fermi level (methods run: r²SCAN) used 1.9 vCPU-hours.", "A calculation may also rest on runs that weren't added for it."]}}